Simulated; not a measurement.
{"material": "amorphous SiO₂/largely crystalline HfO₂ with an oxide layer of 50% Ba and 50% In, at 3.6×10¹⁴ cations/cm²", "family": "thinner and thicker dipole layers between amorphous silica and largely crystalline hafnia", "design": {"dopant": "Ba", "codopant": "In", "share": 50, "cations": 4}, "added_cations_1e14_per_cm2": {"Ba": 1.81, "In": 1.81}, "method": "Learned potentials made this structure. NEP89 quenched the two films, and PET-MAD relaxed them, and then, with every mass set to 25 u, melted the middle of the stack at 5000 K, held it at 3200 K for 4.5 ps, cooled it to 1400 K in 9 ps and then to 100 K, and relaxed it. r²SCAN at 500 eV (PAW, Γ point, dipole correction) then relaxed it for up to 12 steps, towards 0.12 eV/Å. Atoms tagged 0 stayed where the potentials put them, and those tagged 2 moved as one body. The undoped stacks' and crystalline oxides' values were calculated beforehand in the DFT code, with the same PAW files. A threshold shift is the vacuum step of a blank, which is the same stack with a layer of HfO₂, less this stack's. The blank's layer has as many cations as this one. What HSE06 adds to the blank is taken from a blank with eight. No cell was tested for whether bonds still join the silica to the hafnia.", "check_against_measurements": "At this dose the method failed its check. With La, Al and Y, mean shifts from the blank were 0.165 V off, where predicting no shift gives 0.166, though the three came out in the measured order. From the stack with no layer, which wasn't the check's zero, they were 0.05 V off. The measured values were interpolated or scaled from other doses, and the other elements and quantities are unchecked at this one. No measured shift was compared for Ba. No measured shift was compared for In.", "limits": "There is no silicon channel, gate metal or fixed charge, and the layer was put at the interface by hand. The potentials have no explicit long-range electrostatics. PET-MAD's energies favour large dipoles more than r²SCAN's do, so it probably exaggerates differences between layers. The slab's free faces can set its gap. The melt's height is fixed by an assumed volume for each oxide, which the added thickness mostly repeats.", "note": "This is one small glass. Its step scatters from glass to glass by 0.6 to 1.2 V, depending on the layer, so only the mean of many is a prediction. A state's shares are as the DFT code divides it among the atoms, and another division would give other shares.", "zero_of_the_shifts": "The blank only adds HfO₂ to HfO₂, which should shift nothing, yet its vacuum step lies 0.21 ± 0.05 V from that of the stack with no layer, for an unknown cause. So the zero of these shifts is unsure by about that much, and those from the blank were mostly more negative than the measured ones.", "threshold_shift_of_all_cells_V": {"mean": -0.468, "standard_error": 0.082, "cells": 128, "mean_from_the_stack_with_no_layer": -0.255}, "r2SCAN": {"vacuum_step_hafnia_less_silica_eV": -1.485, "slab_gap_eV": 1.919, "highest_filled_state_shares": {"O": 0.94, "Si": 0.05, "Hf": 0.0, "Ba": 0.01, "In": 0.0}, "lowest_empty_state_shares": {"O": 0.44, "Si": 0.0, "Hf": 0.09, "Ba": 0.0, "In": 0.47}, "threshold_shift_V": 0.022, "largest_force_left_eV_per_angstrom": 0.069, "dopants": {"Ba": {"effective_coordination_number": 5.89, "oxygen_bond_angstrom": 2.744, "share_of_its_oxygens_on_Si": 0.5, "share_of_its_oxygens_on_Hf": 0.57}, "In": {"effective_coordination_number": 4.41, "oxygen_bond_angstrom": 2.115, "share_of_its_oxygens_on_Si": 0.11, "share_of_its_oxygens_on_Hf": 1.0}}, "Si_O_Si_bridges": 44, "oxygens_on_one_Si": 8, "O_O_bonds": 0}, "structure_from_the_learned_potentials": {"cell_angstrom": [10.5, 10.5, 28.0], "elements": "O Si O Si O O Si Si O Si O Si O O O O Si O O O O Si Si O O O Si O O O O O Si O O O O Si O O O O Si O O Si Si Si O O O Si O O Si O O O O O O Si Si O O O O O Si Si Si Si O O O O O Hf O Hf O Hf O O O O Hf O O O Hf O O O Hf Hf O O O O O Hf O O O Hf O O O O O Hf Hf Hf Hf Hf Hf O O Hf O O O O Hf Hf O Hf O O Hf O Hf O O O O Hf Hf Hf O O O O O O Ba In Ba O O O In", "tags": "110001111000001110101000011001101010100010010100000011001001111111111100121211121111221212211211111221221222122112122122212212122222111122121211111111111", "positions_angstrom": [[1.219, 9.66, 13.196], [6.87, 1.176, 10.794], [5.775, 4.204, 5.683], [0.482, 7.724, 6.326], [7.397, 4.171, 7.692], [2.805, 3.869, 10.188], [6.208, 2.384, 13.328], [2.754, 9.774, 12.562], [8.978, 5.249, 12.26], [7.151, 4.893, 6.246], [1.87, 5.605, 8.561], [2.647, 4.184, 8.572], [4.549, 8.046, 6.584], [10.038, 4.964, 7.557], [6.862, 2.425, 9.753], [6.793, 5.342, 10.723], [6.253, 6.68, 10.008], [0.224, 9.252, 5.782], [7.554, 7.71, 9.93], [6.677, 8.81, 7.697], [5.801, 1.504, 11.972], [1.114, 0.074, 6.234], [10.056, 5.0, 5.926], [2.691, 8.866, 8.487], [0.391, 0.531, 7.602], [1.075, 5.013, 11.919], [2.575, 4.383, 11.733], [0.072, 7.45, 7.901], [1.223, 1.496, 5.453], [10.078, 5.841, 10.018], [0.175, 1.416, 12.487], [8.544, 4.627, 5.422], [2.002, 8.836, 9.98], [0.797, 4.043, 5.446], [2.118, 0.249, 18.814], [3.434, 2.932, 5.737], [6.83, 10.252, 9.989], [5.918, 7.465, 7.215], [4.088, 4.281, 7.836], [10.306, 6.548, 5.444], [2.531, 7.378, 10.575], [8.363, 1.619, 7.787], [0.286, 5.98, 8.582], [9.85, 3.287, 10.822], [2.669, 10.062, 6.287], [7.323, 5.244, 12.29], [9.507, 0.617, 8.41], [7.537, 9.067, 9.042], [5.611, 6.534, 8.507], [2.092, 7.518, 6.274], [8.942, 9.605, 8.514], [4.738, 3.371, 6.64], [8.268, 1.225, 11.621], [10.081, 1.045, 9.84], [7.131, 2.637, 8.177], [1.788, 3.089, 7.699], [7.002, 6.542, 13.13], [5.706, 2.26, 7.41], [6.842, 6.506, 6.278], [6.786, 3.839, 12.879], [2.749, 9.994, 10.957], [9.742, 1.731, 11.223], [3.711, 7.162, 11.624], [5.15, 7.38, 10.944], [3.588, 5.619, 12.176], [0.465, 8.867, 10.285], [3.395, 0.342, 13.607], [2.659, 3.2, 12.813], [0.266, 0.401, 13.766], [10.133, 4.784, 11.252], [1.808, 2.898, 6.062], [3.081, 8.616, 6.922], [2.086, 4.959, 18.957], [2.146, 8.876, 22.574], [5.8, 9.449, 14.881], [5.646, 8.874, 22.57], [5.86, 10.372, 18.963], [0.341, 8.552, 18.581], [8.893, 7.558, 18.331], [3.897, 2.477, 22.136], [2.165, 8.084, 19.124], [3.934, 7.53, 18.569], [9.926, 2.219, 17.832], [0.966, 1.291, 14.962], [3.899, 3.946, 20.746], [7.398, 3.945, 20.755], [1.789, 6.216, 15.757], [2.155, 6.433, 22.519], [9.031, 10.102, 18.982], [0.396, 3.949, 20.758], [7.396, 2.472, 22.141], [8.079, 8.5, 16.098], [5.566, 5.016, 18.864], [9.146, 6.432, 22.526], [4.059, 0.667, 18.304], [0.327, 4.065, 18.272], [3.125, 0.92, 16.317], [4.707, 2.494, 17.914], [1.928, 2.808, 17.803], [2.15, 3.625, 22.566], [7.4, 1.22, 20.555], [3.562, 4.106, 17.782], [3.905, 6.474, 20.56], [0.389, 1.223, 20.56], [0.113, 6.758, 14.67], [5.649, 5.064, 21.043], [0.394, 9.195, 20.761], [7.399, 6.473, 20.564], [0.312, 9.766, 17.04], [3.895, 9.194, 20.754], [9.144, 3.624, 22.574], [9.381, 6.835, 16.229], [3.045, 2.39, 14.566], [3.898, 7.726, 22.147], [1.108, 1.036, 17.124], [0.396, 7.728, 22.154], [9.146, 5.064, 21.05], [4.109, 9.214, 17.447], [5.648, 1.18, 22.506], [7.397, 7.725, 22.15], [3.895, 1.22, 20.555], [9.025, 4.811, 18.957], [7.399, 9.192, 20.756], [5.648, 6.43, 22.52], [7.537, 10.336, 15.066], [0.395, 2.476, 22.144], [3.623, 6.147, 17.199], [5.647, 10.308, 21.037], [0.398, 6.475, 20.569], [9.144, 8.876, 22.578], [2.145, 10.312, 21.043], [5.644, 3.622, 22.567], [7.46, 9.101, 18.033], [4.935, 2.626, 14.292], [7.71, 5.735, 16.526], [9.37, 10.161, 14.101], [2.145, 1.184, 22.511], [9.145, 10.312, 21.044], [7.313, 5.889, 18.462], [2.15, 5.065, 21.044], [2.903, 4.159, 15.713], [9.143, 1.182, 22.517], [0.711, 7.178, 17.174], [2.914, 7.69, 15.203], [6.128, 7.605, 18.285], [7.458, 0.452, 16.959], [5.608, 6.752, 15.095], [3.772, 9.571, 15.369], [9.737, 7.969, 12.226], [7.277, 1.581, 14.208], [0.13, 4.912, 16.558], [3.552, 8.33, 12.764], [8.161, 1.539, 18.564]]}, "structure_after_r2SCAN": {"cell_angstrom": [10.5, 10.5, 28.0], "elements": "O Si O Si O O Si Si O Si O Si O O O O Si O O O O Si Si O O O Si O O O O O Si O O O O Si O O O O Si O O Si Si Si O O O Si O O Si O O O O O O Si Si O O O O O Si Si Si Si O O O O O Hf O Hf O Hf O O O O Hf O O O Hf O O O Hf Hf O O O O O Hf O O O Hf O O O O O Hf Hf Hf Hf Hf Hf O O Hf O O O O Hf Hf O Hf O O Hf O Hf O O O O Hf Hf Hf O O O O O O Ba In Ba O O O In", "tags": "110001111000001110101000011001101010100010010100000011001001111111111100121211121111221212211211111221221222122112122122212212122222111122121211111111111", "positions_angstrom": [[1.316, 9.61, 13.156], [6.904, 1.174, 10.793], [5.775, 4.204, 5.683], [0.482, 7.724, 6.326], [7.397, 4.171, 7.692], [2.833, 3.851, 10.173], [6.292, 2.312, 13.33], [2.835, 9.758, 12.504], [9.039, 5.154, 12.259], [7.151, 4.893, 6.246], [1.87, 5.605, 8.561], [2.647, 4.184, 8.572], [4.549, 8.046, 6.584], [10.038, 4.964, 7.557], [6.869, 2.421, 9.751], [6.86, 5.3, 10.694], [6.304, 6.644, 9.993], [0.224, 9.252, 5.782], [7.583, 7.69, 9.898], [6.677, 8.81, 7.697], [5.839, 1.459, 11.977], [1.114, 0.074, 6.234], [10.056, 5.0, 5.926], [2.691, 8.866, 8.487], [0.391, 0.531, 7.602], [1.131, 4.974, 11.919], [2.63, 4.35, 11.722], [0.072, 7.45, 7.901], [1.223, 1.496, 5.453], [10.104, 5.824, 10.029], [0.239, 1.373, 12.457], [8.544, 4.627, 5.422], [2.035, 8.805, 9.977], [0.797, 4.043, 5.446], [2.298, 0.053, 18.716], [3.434, 2.932, 5.737], [6.851, 10.243, 10.003], [5.918, 7.465, 7.215], [4.088, 4.281, 7.836], [10.306, 6.548, 5.444], [2.6, 7.356, 10.559], [8.363, 1.619, 7.787], [0.286, 5.98, 8.582], [9.961, 3.252, 10.761], [2.669, 10.062, 6.287], [7.387, 5.174, 12.26], [9.507, 0.617, 8.41], [7.537, 9.067, 9.042], [5.611, 6.534, 8.507], [2.092, 7.518, 6.274], [8.942, 9.605, 8.514], [4.738, 3.371, 6.64], [8.305, 1.266, 11.611], [10.102, 0.984, 9.843], [7.131, 2.637, 8.177], [1.788, 3.089, 7.699], [7.078, 6.475, 13.098], [5.706, 2.26, 7.41], [6.842, 6.506, 6.278], [6.865, 3.766, 12.859], [2.791, 9.982, 10.909], [9.795, 1.714, 11.208], [3.774, 7.129, 11.61], [5.222, 7.334, 10.956], [3.635, 5.59, 12.163], [0.503, 8.802, 10.299], [3.499, 0.315, 13.533], [2.748, 3.151, 12.778], [0.352, 0.338, 13.712], [10.196, 4.742, 11.238], [1.808, 2.898, 6.062], [3.081, 8.616, 6.922], [2.258, 4.722, 18.879], [2.324, 8.614, 22.486], [5.92, 9.318, 14.764], [5.824, 8.612, 22.482], [6.015, 10.115, 18.884], [0.513, 8.37, 18.471], [9.07, 7.341, 18.229], [4.074, 2.214, 22.048], [2.33, 7.894, 19.058], [4.106, 7.368, 18.515], [10.116, 2.004, 17.756], [1.068, 1.203, 14.908], [4.077, 3.684, 20.658], [7.576, 3.683, 20.667], [1.966, 6.045, 15.651], [2.332, 6.171, 22.431], [9.205, 9.876, 18.894], [0.573, 3.687, 20.67], [7.573, 2.21, 22.053], [8.194, 8.319, 16.007], [5.754, 4.765, 18.767], [9.323, 6.17, 22.438], [4.237, 0.456, 18.202], [0.496, 3.865, 18.171], [3.275, 0.722, 16.221], [4.844, 2.292, 17.825], [2.086, 2.651, 17.604], [2.327, 3.362, 22.478], [7.578, 0.958, 20.467], [3.731, 3.93, 17.686], [4.082, 6.212, 20.472], [0.566, 0.961, 20.472], [0.274, 6.61, 14.584], [5.826, 4.801, 20.955], [0.571, 8.932, 20.673], [7.577, 6.21, 20.476], [0.452, 9.586, 16.931], [4.072, 8.932, 20.666], [9.322, 3.361, 22.486], [9.554, 6.644, 16.148], [3.142, 2.289, 14.503], [4.075, 7.463, 22.059], [1.283, 0.84, 17.042], [0.574, 7.466, 22.066], [9.324, 4.802, 20.962], [4.272, 9.007, 17.329], [5.825, 0.918, 22.418], [7.574, 7.462, 22.062], [4.073, 0.957, 20.467], [9.181, 4.563, 18.872], [7.576, 8.93, 20.668], [5.825, 6.168, 22.432], [7.639, 10.203, 15.001], [0.572, 2.214, 22.056], [3.786, 5.989, 17.161], [5.825, 10.046, 20.949], [0.576, 6.213, 20.481], [9.322, 8.613, 22.49], [2.322, 10.049, 20.955], [5.821, 3.36, 22.479], [7.619, 8.887, 17.949], [5.03, 2.577, 14.295], [7.884, 5.53, 16.441], [9.466, 10.08, 14.035], [2.322, 0.922, 22.423], [9.322, 10.05, 20.956], [7.487, 5.661, 18.37], [2.327, 4.803, 20.956], [3.038, 4.067, 15.63], [9.32, 0.919, 22.429], [0.898, 7.015, 17.07], [3.098, 7.502, 15.101], [6.303, 7.378, 18.203], [7.583, 0.262, 16.901], [5.787, 6.629, 15.139], [3.894, 9.412, 15.241], [9.806, 7.894, 12.237], [7.344, 1.474, 14.203], [0.264, 4.762, 16.491], [3.632, 8.324, 12.72], [8.347, 1.339, 18.485]]}, "run_times": ["melt and quench of 2 cells with the learned potential PET-MAD, 64 runs (153 atoms): 2,117 to 4,718 s each on 4 vCPUs (AMD EPYC, Intel Xeon).", "r²SCAN relaxation, 128 runs (153 atoms): 93 to 873 s each on 16 vCPUs (AMD EPYC, Intel Xeon).", "HSE06 single point, 4 runs (153 atoms): 339 to 853 s each on 16 vCPUs (AMD EPYC, Intel Xeon)."]}